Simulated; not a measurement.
{"formula": "Rb4Ce3S8", "space_group": "R-3m", "property": "effective masses", "method": {"name": "r²SCAN+rVV10 without spin–orbit coupling or phonons, as the bare bands' conductivity masses, averaged over each edge's carriers at 300 K", "program": "The DFT code and BoltzTraP2 26.3.1"}, "notes": ["A carrier's mass is the harmonic mean over directions.", "The distance to the next band is the least at one k-point, among the states within 0.1 eV of the edge.", "A density-of-states mass gives the effective density of states at 300 K, and can lie under the conductivity mass where a band isn't parabolic.", "Values are capped at 50 mₑ. A heavier mass is only rough, and the interpolation's noise can make it far too light.", "Coordinates of k are in the reciprocal axes of the conventional cell.", "The remaining notes are on the crystal's structure and ground state.", "r²SCAN leaves the 4f electron of trivalent Ce at the Fermi level, which can make an insulator a metal. A partly filled 4f shell has several states in r²SCAN, and a calculation can end in one that is up to 0.1 eV per atom above the lowest."], "caution": "Some of these results are doubtful; see the notes after them.", "structure": {"cell": {"a": 8.426, "c": 24.005}, "sites": [["Rb", "3a", 0, 0, 0], ["Rb", "3b", 0, 0, 0.5], ["Rb", "6c", 0, 0, 0.3565], ["Ce", "9d", 0.5, 0, 0.5], ["S", "6c", 0, 0, 0.2243], ["S", "18h", 0.1461, 0.8539, 0.105]], "relaxed_in": "r²SCAN+rVV10", "starting_structure": "a calculated one from the Alexandria database"}, "values": {"electron_mass_mₑ": "over 50", "electron_masses_by_direction_mₑ": {"in the ab plane": "over 50", "along c": "over 50"}, "electron_density_of_states_mass_mₑ": 39, "effective_density_of_conduction_states_at_300_K_per_cm3": 6e+21, "conduction_bottom_at": "zone-boundary point k = (0, 0, 1.5)", "distance_to_the_next_conduction_band_eV": 0.0, "hole_mass_mₑ": 2.2, "hole_masses_by_direction_mₑ": {"in the ab plane": 1.6, "along c": 7.9}, "hole_density_of_states_mass_mₑ": 6.4, "effective_density_of_valence_states_at_300_K_per_cm3": 4.1e+20, "valence_top_at": "near k = (0.36, 0.36, 0)", "distance_to_the_next_valence_band_eV": 0.24}, "ground_state": {"method": "r²SCAN+rVV10", "program": "dft", "energy_above_hull_meV_per_atom": 108, "magnetic_order": "none"}, "notes_on_the_results": {"notes": ["Electrons, whose edge lies at the zone-boundary point k = (0, 0, 1.5): 130 mₑ in the ab plane and 7700 along c, with a harmonic mean of 190. Their density-of-states mass, with all bands and valleys, is 38.6 mₑ. At the edge's own wavevector, the next band lies 0.03 eV higher. Among the states within 0.1 eV of the edge, that vertical distance falls to zero.", "The gap of these bands, 1.09 eV, is well under HSE06's with spin–orbit coupling, 1.85, so their edges may be other states than the real ones, or have other shapes.", "The conduction band may be cerium's 4f, which r²SCAN misplaces.", "The remaining notes are on the crystal's structure and ground state.", "At its size, the gap in r²SCAN+rVV10 is typically 20 to 40% too narrow, by our tests, and can be under half the real one.", "Its Ce comes out tetravalent, with no moment, which is doubtful in a compound without N, O, F or Cl: in our tests Ce was trivalent in all 30 such compounds that had a gap and a measured structure, though most of their formulas ask for that. So the real crystal, if it exists, may have moments on Ce, and then a narrower gap or none, whatever the method's usual error."], "on_the_method": {"known_error": "We have no test on bands as narrow as its electrons', whose masses depend strongly on the functional, and whose real carriers often hop as small polarons."}}, "run_times": {"this_property": ["r²SCAN+rVV10 single point with band energies, 5 runs (15 atoms, 25 k-points): from 7 s (bands at 17 k-points) to 59 s (bands at 320 k-points) on 16 vCPUs (Intel Xeon), summing to 2.2 min.", "r²SCAN+rVV10 single point with band energies (15 atoms, 25 k-points, bands at 1 k-point): 10 s on 4 vCPUs (Intel Xeon).", "BoltzTraP2, band interpolation and Boltzmann transport (15 atoms, 21 bands, 354 irreducible k-points): 6 s on 4 vCPUs (Intel Xeon).", "Together these used 37 vCPU-minutes."]}}